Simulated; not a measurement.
{"formula": "NaPmSe2", "space_group": "R-3m", "property": "relaxed structure and formation energy", "method": {"name": "r²SCAN+rVV10", "program": "our DFT code"}, "notes": ["A learned potential took the relaxation's first steps, and DFT finished it. No distortion of lower symmetry was looked for, except any that an order of spins or orbitals brings, so the crystal may be unstable against one.", "The hull is built from a list of measured and predicted phases of these elements, in the same method. Most of those were relaxed by a learned potential and then loosely by DFT, which in a few left the potential's cell as it was.", "The density takes Pm's mass number as 145.", "The formation energy is relative to bcc Na, double hcp Pm and trigonal Se.", "Our list of phases has no other structure of this formula, so none was compared.", "Pm is calculated as trivalent, with its 4f electrons held in the core, so their moment and levels are left out. Its PAW file is pslibrary's, regenerated with an added f projector that was set by agreement with VASP.", "Holding 4f in the core leaves false steps in formation energy from one lanthanide to the next. The energy above the hull mostly cancels these steps. A frozen 4f shell overstates the lanthanides' contraction. In our r²SCAN tests against measured cells, insulators' volumes were typically 2% too large with Pr or Nd and 1 to 2% too small with Dy to Tm, against 0.5% too large with Y, La or Lu.", "Promethium has no stable isotope, so this crystal is radioactive.", "The gap in r²SCAN+rVV10 is usually too narrow, but the 4f levels that are left out, above all Pr's and Tb's, can really lie inside a wide gap, and make the real one narrower still."], "values": {"formation_energy_eV_per_atom": -1.969, "energy_above_hull_meV_per_atom": 0, "band_gap_eV": 2.08, "gap_is_direct": false, "least_direct_gap_eV": 2.87, "density_g_per_cm3": 5.11, "volume_Å3_per_atom": 26.48, "magnetic_order_without_4f_moments": "none", "dimensions_of_bonding": 3, "is_polar": false, "nearest_neighbours_Å": {"Pm–Se": 2.94, "Na–Se": 3.03}, "neighbours": {"Na": "6 Se at 3.03 Å [NaSe₆ octahedron]", "Pm": "6 Se at 2.94 Å [PmSe₆ octahedron]", "Se": "3 Pm at 2.94 Å and 3 Na at 3.03 Å"}, "lowest_mixture_of_other_formulas": [{"formula": "Pm2Se3", "space_group": "Pnma", "share_of_atoms": 0.625, "formation_energy_eV_per_atom": -2.23, "structure_is_from": "the Materials Project"}, {"formula": "Na2Se", "space_group": "Fm-3m", "share_of_atoms": 0.375, "formation_energy_eV_per_atom": -1.253, "structure_is_from": "the Materials Project"}], "energy_above_that_mixture_meV_per_atom": -106}, "structure": {"cell": {"a": 4.218, "c": 20.627}, "sites": [["Na", "3a", 0, 0, 0], ["Pm", "3b", 0, 0, 0.5], ["Se", "6c", 0, 0, 0.2463]], "relaxed_in": "r²SCAN+rVV10", "before_relaxation": {"source": "a calculated one from the Alexandria database", "space_group": "R-3m", "cell": {"a": 4.255, "c": 21.033}, "sites": [["Na", "3a", 0, 0, 0], ["Pm", "3b", 0, 0, 0.5], ["Se", "6c", 0, 0, 0.2449]]}}, "notes_on_the_results": {"notes": ["Through its 6 Se, Na shares edges with 6 Na and 6 Pm, and corners with 6 Pm. Through its 6 Se, Pm shares edges with 6 Na and 6 Pm, and corners with 6 Na.", "The relaxed crystal is itself among the listed phases, one built by analogy with a form of NaSmSe₂.", "No moments survive from a start with parallel spins.", "The band gap is indirect, from Γ to the zone-boundary point k = (0, 0.5, 1). The least direct gap lies at the zone-boundary point k = (0, 0.5, 1). Here k is in the reciprocal axes of the conventional cell."], "on_the_method": {"known_error": "On compounds with a large volume per atom in our tests, it missed measured formation enthalpies by 0.06 eV per atom and volumes by 1.7% on average. Its competing phases and elements may have used any of our builds. Put on one zero, their energies agreed within 0.13 meV per atom in nine of ten, but about one magnetic run in fifty ended in another state."}}, "run_times": {"relaxation_and_ground_state": ["The learned potential PET-OMat, first guess at the structure, which DFT may not use (4 atoms): 10 s on 4 vCPUs (AMD EPYC).", "Our DFT code, r²SCAN+rVV10 single point, 2 runs (4 atoms): 7 s (108 k-points, spin-polarised) and 8 s (392 k-points) on 4 vCPUs (Intel Xeon).", "Our DFT code, r²SCAN+rVV10 relaxation (4 atoms, 108 k-points, 6 steps): 11 s on 4 vCPUs (Intel Xeon).", "Our DFT code, r²SCAN+rVV10 single point with band energies, 2 runs (4 atoms, 108 k-points): 7 s (bands at 9 k-points) and 16 s (bands at 68 k-points) on 4 vCPUs (Intel Xeon).", "Together these used 3.9 vCPU-minutes."]}}